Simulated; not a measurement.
{"subject": "A step of wet etching: the In–As bond of In(OH)₂(H₂O)–AsH₂, attacked in water by H₂O₂, as an oxidant, with 4 further water molecules", "context": "The cluster is a free molecule that stands for one site of InAs, with no lattice to hold it. A metal starts with at most four neighbours here, fewer than it has in many solids, and so may react far more easily than its film. Its levels include its uptake of water, which is taken to be fast, so they aren't like for like with a nonmetal's. It can take up only the case's own few waters, which it shares with any second metal, so it may still have too few. The etchant is met in peroxide baths. Clusters and etchants are crossed systematically, so this needn't be a workable etch, and one step's rate isn't a film's etch rate.", "cluster_smiles": "[OH][In:1]([OH])(<-[OH2])[AsH2:2]", "etchant_smiles": "[OH:3][OH:4]", "numbered_atoms": "1 is the centre, 2 leaves it, and 3 or an atom like it attacks, and parts from 4. Protons on N, O, S and halogens are free to move, so the names are of the starting forms.", "total_charge": 0, "method": {"search": "A learned potential (OrbMol-v2), with a correction for the solvent that we fitted to DFT, searched at random for the complexes, intermediates and saddles, with protons passing directly or by way of the other molecules. It kept only paths on which the named etchant breaks the named bond, though a water may bind the centre too, and which leave the cluster's other bonds whole. So an attack by another of the molecules, on another bond or on a capping group may be faster. Most of that search ran on a quicker network that we taught to copy the potential, which then refined the lowest. A second search tried more of the waters on each metal, and other ways of sharing them and their protons, at the minima and saddles of the likelier paths, and a third did so again at those that then seemed to decide the barrier. DFT converged those that seemed clearly lower, and ωB97M-V chose among them. B3LYP-D4 binds each of a metal's ligands about 10 kJ/mol more weakly than ωB97M-V. That, and its liking for H₃O⁺, were then allowed for in choosing those forms, the paths and the side wells. A further search sought only a 1,2-shift, in which the oxidant's O binds one end of the bond, and the other end moves on to it as the oxidant splits. All structures are closed shells, so no path by way of radicals, or of the solid's own electrons and holes, was searched.", "structures_and_vibrations": "B3LYP-D4 in PySCF, in a C-PCM continuum of water with SMD's radii (but at least 2 Å for metals), then converged the lowest candidates, followed each saddle downhill to both its ends by relaxations in short steps, and gave the vibrations, by differences of its forces. Its basis is def2-SVP on H to F, and def2-TZVP on heavier atoms without the main groups' f functions, with diffuse functions on N, chalcogens and halogens. Every structure, vibration and energy here is from DFT or beyond. ", "energies": "Final energies are single points by PySCF, in the def2-TZVPD basis with density fitting, in SMD's continuum of water at 25 °C, with SMD18's radii for Br and I and at least 2 Å for each metal. Elements past Kr have def2's scalar-relativistic core potentials, and there is no other relativity, no spin–orbit coupling and no counterpoise correction. The second continuum is C-PCM, with 1.2 times the van der Waals radii (1.32 Å for H, and at least 2.4 Å for metals) and no surface tensions. The values in a vacuum are on the same structures. There most ions with two or more negative charges don't bind their last electrons, which only the basis holds in. CCSD(T) is a composite estimate of its basis limit in a vacuum, with ωB97M-V's solvation energy added: Hartree–Fock in quadruple zeta, MP2's correlation extrapolated from triple and quadruple zeta (both by PySCF), and Psi4's DLPNO-CCSD(T) less its local MP2 in triple zeta, with its normal cut-offs, but for a tight one on pairs and looser ones on triples. The bases are jun-cc-pV(n+d)Z for H, B to F and Al to Cl, cc-pwCVnZ for the d block, and aug-cc-pwCVnZ less its highest diffuse shell for the heavier p block, with core potentials from Cu on. The d block's outer cores and the heavier p block's d shells are correlated, and other cores are frozen. On 14 small reactions of ours, the local approximation was 0.014 eV (0.6% of their mean size) from canonical CCSD(T) on average, and at most 0.04 eV (3%), and bound every complex a little too weakly.", "charges_and_bond_orders": "Charges, Wiberg's bond orders (both in intrinsic atomic orbitals) and frontier levels are ωB97M-V's in SMD. Atoms are numbered by their lines in that point's own structure, and angles are in degrees.", "free_energies": "A free energy adds to each method's energy the zero-point and thermal terms of a rigid rotor and harmonic oscillator, with Grimme's free-rotor entropy for soft modes, at 1 mol/L. Each state is the lowest arrangement that was found for it, with no symmetry number or entropy of conformers, so values are for one bond. Changes of conformer and of hydrogen bonds, the moves of protons away from an intermediate's centre or within the reactants' and products' complexes, and a metal's uptake of water are all taken to be fast.", "barriers_and_rates": "The barrier is the largest rise in free energy along the path, from the separate reactants, their complex, or any intermediate that is reached before that rise's top. B3LYP-D4, with estimated thermal terms, judges which minima off the path are so reached. But where such a minimum seemed deep enough to raise the barrier, and its way in lay within about 30 kJ/mol of that top, ωB97M-V at 25 °C settles it for all methods. Every method's barrier is along the path that is lowest by ωB97M-V, which needn't be its own lowest. Rates are Eyring's, with no tunnelling or recrossing. The continuum is that of pure water at 25 °C at every temperature, which is a rough stand-in for a hot or concentrated bath, and its own entropy is counted in the energy. Bringing molecules together costs a gas's entropy here, so a barrier from the separate reactants probably grows too fast with temperature, by roughly 15 kJ/mol in 100 K, and these rates give no reliable activation energy."}, "known_errors": "These calculations missed their check against measurements, in every method. On 31 measured rates of molecules in water, ωB97M-V's barriers are 13 kJ/mol (17%) off on average, which is over a hundredfold in rate. It orders 49 of 53 clearly different pairs of molecules' rates rightly, but its differences are about as far off as the measured ones are large. Against 19 etch rates of Si, Ge and their compounds, each taken as one site's barrier, it's 27 kJ/mol (30%) off, and orders only 16 of 21 clear pairs rightly, so it doesn't predict selectivities. Its 22 activation energies are 30 kJ/mol (51%) too low on average. No molecule tested an oxidation, fluoride's attack on Si, or any bond of Si or Ge but Si–O, and nothing tested HfO₂, ZrO₂, a low-k film or any III–V compound but AlN. For metals, ωB97M-V's barriers are 15 kJ/mol (29%) too low on average for eight exchanges on dissolved Al and Ga. Against nine etch rates of metals' oxides they are 44 (54%) too low, and order only 8 of 14 clear pairs rightly. In our oxidations by peroxides, ωB97M-V is on average 14 kJ/mol (about 12% of the barrier) above CCSD(T) at 100 highest saddles whose O–O is over 1.7 Å, by up to 49, but on average level with it at 292 shorter ones. So a barrier with a long O–O is probably too high, and its choice between two mechanisms with unlike O–O lengths is unreliable. The products' complex is the lowest oxidised form that was found, which may lie further steps beyond the last saddle. In our own tests, three new searches in place of the one, with an earlier and less thorough way of following them up, moved 102 barriers by 4 kJ/mol (6%) on average, 13 of them by over 10, and by at most 26. Converging and vibrating the structures again in a triple-zeta basis on every atom moved 21 smaller cases' barriers by 1.2 kJ/mol (1.4%) on average, and by at most 4. The forces leave out the grid's response. Adding it, on a finer grid, moved 34 structures' free energies by 0.3 kJ/mol on average (0.4% of a typical barrier), and by at most 3.", "separate_reactants": {"about": "The zero of every level is the cluster alone at 1 mol/L, and the etchant together with its waters at 1 mol/L, each in the continuum. Its metal has taken up no more water there, so the other levels include any that it then binds.", "cluster": {"centre": "In2", "centre's_charge": 1.33, "centre's_neighbours": [{"atoms": "In2–As5", "group": "AsH₂, which leaves", "length_ang": 2.59, "bond_order": 0.94, "charge": -0.16}, {"atoms": "In2–O1", "group": "OH", "length_ang": 2.078, "bond_order": 0.55, "charge": -1.02, "hydrogen_bonds_accepted": 0, "angle_from_the_leaving_atom": 128}, {"atoms": "In2–O3", "group": "OH₂", "length_ang": 2.346, "bond_order": 0.23, "charge": -0.73, "hydrogen_bonds_accepted": 0, "angle_from_the_leaving_atom": 106}, {"atoms": "In2–O4", "group": "OH", "length_ang": 2.08, "bond_order": 0.55, "charge": -1.02, "hydrogen_bonds_accepted": 0, "angle_from_the_leaving_atom": 128}], "highest_filled_eV": -8.872, "lowest_empty_eV": 0.272}, "etchant_with_its_waters": {"molecules": "H₂O₂ + 4 H₂O", "highest_filled_eV": -10.653}}, "mechanism": "oxidation in several steps", "lowest_path_found": [{"point": "the reactants' complex", "molecules": "AsInH₈O₄ + H₂O₂ + 3 H₂O", "free_energy_at_25_C_kJ_per_mol": {"ωB97M-V": -20.8, "PBE0-D3(BJ)": -24.8, "r²SCAN-D4": -33.5, "LC-ωPBE-D3(BJ)": -21.6, "ωB97M-V in C-PCM": -38.2}, "energy_without_thermal_terms_by_ωB97M-V_kJ_per_mol": -86.5, "centre": "In2", "centre's_charge": 1.29, "centre's_neighbours": [{"atoms": "In2–As5", "group": "AsH₂, which leaves", "length_ang": 2.591, "bond_order": 0.95, "charge": -0.16}, {"atoms": "In2–O1", "group": "OH₂", "length_ang": 2.386, "bond_order": 0.24, "charge": -0.77, "hydrogen_bonds_accepted": 0, "angle_from_the_leaving_atom": 96}, {"atoms": "In2–O4", "group": "OH", "length_ang": 2.129, "bond_order": 0.44, "charge": -0.88, "hydrogen_bonds_accepted": 2, "angle_from_the_leaving_atom": 127}, {"atoms": "In2–O10", "group": "OH", "length_ang": 2.122, "bond_order": 0.45, "charge": -0.89, "hydrogen_bonds_accepted": 2, "angle_from_the_leaving_atom": 134}, {"atoms": "In2–O11", "group": "OH₂", "length_ang": 2.401, "bond_order": 0.23, "charge": -0.75, "hydrogen_bonds_accepted": 0, "angle_from_the_leaving_atom": 96}]}, {"point": "saddle 1", "what": "Between the two ends of its descents, As5–O6 forms, O6–O7 breaks, H18 moves from O6 to O8 and H20 moves from O8 to O7.", "unstable_mode_per_cm": "553i", "that_mode_mostly_changes": ["O6–O7", "As5–O6"], "free_energy_at_25_C_kJ_per_mol": {"ωB97M-V": 102.8, "PBE0-D3(BJ)": 78.7, "r²SCAN-D4": 39.0, "LC-ωPBE-D3(BJ)": 118.2, "ωB97M-V in C-PCM": 94.7}, "energy_without_thermal_terms_by_ωB97M-V_kJ_per_mol": 50.3, "centre": "In2", "centre's_charge": 1.34, "centre's_neighbours": [{"atoms": "In2–As5", "group": "AsH₂(O), which leaves", "length_ang": 2.592, "bond_order": 0.83, "charge": -0.0}, {"atoms": "In2–O1", "group": "OH", "length_ang": 2.104, "bond_order": 0.48, "charge": -0.96, "hydrogen_bonds_accepted": 1, "angle_from_the_leaving_atom": 111}, {"atoms": "In2–O3", "group": "OH", "length_ang": 2.089, "bond_order": 0.52, "charge": -0.94, "hydrogen_bonds_accepted": 1, "angle_from_the_leaving_atom": 139}, {"atoms": "In2–O4", "group": "OH₂", "length_ang": 2.381, "bond_order": 0.23, "charge": -0.75, "hydrogen_bonds_accepted": 0, "angle_from_the_leaving_atom": 98}, {"atoms": "In2–O10", "group": "OH₂", "length_ang": 2.365, "bond_order": 0.24, "charge": -0.75, "hydrogen_bonds_accepted": 0, "angle_from_the_leaving_atom": 91}], "other_changing_bonds": [{"atoms": "As5–O6", "length_ang": 2.412, "bond_order": 0.3}, {"atoms": "O6–O7", "length_ang": 1.763, "bond_order": 0.7}]}, {"point": "intermediate 1", "what": "an intermediate with the bond whole, and no new group other than water on the metal, after the oxidant has split", "molecules": "AsInH₈O₅ + 4 H₂O", "free_energy_at_25_C_kJ_per_mol": {"ωB97M-V": -247.7, "PBE0-D3(BJ)": -252.8, "r²SCAN-D4": -260.8, "LC-ωPBE-D3(BJ)": -266.4, "ωB97M-V in C-PCM": -233.2}, "energy_without_thermal_terms_by_ωB97M-V_kJ_per_mol": -317.6, "centre": "In2", "centre's_charge": 1.4, "centre's_neighbours": [{"atoms": "In2–As5", "group": "AsH₂(O), which leaves", "length_ang": 2.629, "bond_order": 0.67, "charge": 0.81}, {"atoms": "In2–O1", "group": "OH", "length_ang": 2.11, "bond_order": 0.47, "charge": -0.91, "hydrogen_bonds_accepted": 2, "angle_from_the_leaving_atom": 110}, {"atoms": "In2–O3", "group": "OH", "length_ang": 2.06, "bond_order": 0.6, "charge": -0.99, "hydrogen_bonds_accepted": 0, "angle_from_the_leaving_atom": 130}, {"atoms": "In2–O4", "group": "OH₂", "length_ang": 2.296, "bond_order": 0.28, "charge": -0.77, "hydrogen_bonds_accepted": 0, "angle_from_the_leaving_atom": 97}, {"atoms": "In2–O8", "group": "OH₂", "length_ang": 2.386, "bond_order": 0.23, "charge": -0.75, "hydrogen_bonds_accepted": 0, "angle_from_the_leaving_atom": 87}]}, {"point": "saddle 2", "what": "Between the two ends of its descents, H14 moves from O4 to O9 and H23 moves from O9 to O7.", "unstable_mode_per_cm": "637i", "that_mode_mostly_changes": ["O9–H14", "O4–H14", "O9–H23"], "free_energy_at_25_C_kJ_per_mol": {"ωB97M-V": -236.0, "PBE0-D3(BJ)": -242.7, "r²SCAN-D4": -253.9, "LC-ωPBE-D3(BJ)": -257.6, "ωB97M-V in C-PCM": -216.5}, "energy_without_thermal_terms_by_ωB97M-V_kJ_per_mol": -292.2, "centre": "In2", "centre's_charge": 1.44, "centre's_neighbours": [{"atoms": "In2–As5", "group": "AsH₂(O), which leaves", "length_ang": 2.666, "bond_order": 0.6, "charge": 0.78}, {"atoms": "In2–O1", "group": "OH", "length_ang": 2.106, "bond_order": 0.48, "charge": -0.91, "hydrogen_bonds_accepted": 2, "angle_from_the_leaving_atom": 108}, {"atoms": "In2–O3", "group": "OH", "length_ang": 2.06, "bond_order": 0.6, "charge": -0.99, "hydrogen_bonds_accepted": 0, "angle_from_the_leaving_atom": 126}, {"atoms": "In2–O4", "group": "OH₂", "length_ang": 2.207, "bond_order": 0.36, "charge": -0.83, "hydrogen_bonds_accepted": 0, "angle_from_the_leaving_atom": 95}, {"atoms": "In2–O8", "group": "OH₂", "length_ang": 2.39, "bond_order": 0.22, "charge": -0.75, "hydrogen_bonds_accepted": 0, "angle_from_the_leaving_atom": 83}], "other_changing_bonds": [{"atoms": "O4–H14", "length_ang": 1.137, "bond_order": 0.5}, {"atoms": "O7–H23", "length_ang": 1.1, "bond_order": 0.55}, {"atoms": "O9–H14", "length_ang": 1.303, "bond_order": 0.35}, {"atoms": "O9–H23", "length_ang": 1.362, "bond_order": 0.31}]}, {"point": "intermediate 2", "what": "an intermediate with the bond whole, and no new group other than water on the metal, after the oxidant has split", "molecules": "AsInH₈O₅ + 4 H₂O", "free_energy_at_25_C_kJ_per_mol": {"ωB97M-V": -271.1, "PBE0-D3(BJ)": -268.9, "r²SCAN-D4": -277.6, "LC-ωPBE-D3(BJ)": -285.1, "ωB97M-V in C-PCM": -264.7}, "energy_without_thermal_terms_by_ωB97M-V_kJ_per_mol": -338.0, "centre": "In2", "centre's_charge": 1.47, "centre's_neighbours": [{"atoms": "In2–As5", "group": "AsH₂(O), which leaves", "length_ang": 2.825, "bond_order": 0.47, "charge": 0.75}, {"atoms": "In2–O1", "group": "OH₂", "length_ang": 2.305, "bond_order": 0.28, "charge": -0.76, "hydrogen_bonds_accepted": 0, "angle_from_the_leaving_atom": 179}, {"atoms": "In2–O3", "group": "OH", "length_ang": 2.085, "bond_order": 0.53, "charge": -0.94, "hydrogen_bonds_accepted": 1, "angle_from_the_leaving_atom": 93}, {"atoms": "In2–O4", "group": "OH", "length_ang": 2.103, "bond_order": 0.47, "charge": -0.9, "hydrogen_bonds_accepted": 2, "angle_from_the_leaving_atom": 91}, {"atoms": "In2–O8", "group": "OH", "length_ang": 2.081, "bond_order": 0.53, "charge": -0.95, "hydrogen_bonds_accepted": 1, "angle_from_the_leaving_atom": 90}]}, {"point": "saddle 3", "what": "Between the two ends of its descents, In2–As5 breaks.", "unstable_mode_per_cm": "26i", "that_mode_mostly_changes": ["In2–As5"], "free_energy_at_25_C_kJ_per_mol": {"ωB97M-V": -269.6, "PBE0-D3(BJ)": -255.6, "r²SCAN-D4": -273.2, "LC-ωPBE-D3(BJ)": -274.4, "ωB97M-V in C-PCM": -272.6}, "energy_without_thermal_terms_by_ωB97M-V_kJ_per_mol": -337.1, "centre": "In2", "centre's_charge": 1.51, "centre's_neighbours": [{"atoms": "In2–As5", "group": "AsH₂(O), which leaves", "length_ang": 3.286, "bond_order": 0.22, "charge": 0.64}, {"atoms": "In2–O3", "group": "OH", "length_ang": 2.101, "bond_order": 0.5, "charge": -0.96, "hydrogen_bonds_accepted": 1, "angle_from_the_leaving_atom": 176}, {"atoms": "In2–O8", "group": "OH", "length_ang": 2.085, "bond_order": 0.52, "charge": -0.94, "hydrogen_bonds_accepted": 1, "angle_from_the_leaving_atom": 81}, {"atoms": "In2–O9", "group": "OH₂", "length_ang": 2.296, "bond_order": 0.28, "charge": -0.76, "hydrogen_bonds_accepted": 0, "angle_from_the_leaving_atom": 82}, {"atoms": "In2–O10", "group": "OH₂", "length_ang": 2.322, "bond_order": 0.26, "charge": -0.74, "hydrogen_bonds_accepted": 0, "angle_from_the_leaving_atom": 87}, {"atoms": "In2–O11", "group": "OH", "length_ang": 2.102, "bond_order": 0.48, "charge": -0.9, "hydrogen_bonds_accepted": 2, "angle_from_the_leaving_atom": 73}]}, {"point": "the products' complex", "molecules": "AsInH₈O₅ + 4 H₂O", "free_energy_at_25_C_kJ_per_mol": {"ωB97M-V": -281.9, "PBE0-D3(BJ)": -268.7, "r²SCAN-D4": -284.4, "LC-ωPBE-D3(BJ)": -287.5, "ωB97M-V in C-PCM": -290.7}, "energy_without_thermal_terms_by_ωB97M-V_kJ_per_mol": -342.7, "centre": "In2", "centre's_charge": 1.56, "centre's_neighbours": [{"atoms": "In2–As5", "group": "AsH₂(O), which leaves", "length_ang": 3.404, "bond_order": 0.06, "charge": 0.57}, {"atoms": "In2–O1", "group": "OH₂", "length_ang": 2.273, "bond_order": 0.29, "charge": -0.76, "hydrogen_bonds_accepted": 0}, {"atoms": "In2–O4", "group": "OH", "length_ang": 2.076, "bond_order": 0.54, "charge": -0.94, "hydrogen_bonds_accepted": 1}, {"atoms": "In2–O7", "group": "O(As)", "length_ang": 2.071, "bond_order": 0.52, "charge": -0.97, "hydrogen_bonds_accepted": 1}, {"atoms": "In2–O8", "group": "OH", "length_ang": 2.08, "bond_order": 0.52, "charge": -0.95, "hydrogen_bonds_accepted": 1}, {"atoms": "In2–O11", "group": "OH₂", "length_ang": 2.328, "bond_order": 0.26, "charge": -0.74, "hydrogen_bonds_accepted": 0}]}], "barrier": {"at_25_C_kJ_per_mol": {"ωB97M-V": 123.7, "PBE0-D3(BJ)": 103.5, "r²SCAN-D4": 72.5, "LC-ωPBE-D3(BJ)": 139.8, "ωB97M-V in C-PCM": 133.0}, "range_over_the_methods_kJ_per_mol": 67.3, "that_range_as_percent_of_ωB97M-V's_barrier": 54, "by_ωB97M-V_it_runs": "from the reactants' complex to saddle 1", "its_parts_by_ωB97M-V_kJ_per_mol": {"energy_in_a_vacuum": 152.5, "the_continuum": -15.7, "zero_point_energy": -10.7, "thermal_enthalpy": 2.6, "minus_T_times_entropy": -5.0}, "the_same_rise_by_the_structures'_B3LYP-D4_kJ_per_mol": 92.9}, "rates": [{"celsius": 25, "barrier_by_ωB97M-V_kJ_per_mol": 123.7, "log10_of_the_rate_per_second_with_1_mol_per_L_of_etchant": {"ωB97M-V": -8.9, "PBE0-D3(BJ)": -5.3, "r²SCAN-D4": 0.1, "LC-ωPBE-D3(BJ)": -11.7, "ωB97M-V in C-PCM": -10.5}}, {"celsius": 80, "barrier_by_ωB97M-V_kJ_per_mol": 122.6, "log10_of_the_rate_per_second_with_1_mol_per_L_of_etchant": {"ωB97M-V": -5.3, "PBE0-D3(BJ)": -2.3, "r²SCAN-D4": 2.3, "LC-ωPBE-D3(BJ)": -7.7, "ωB97M-V in C-PCM": -6.6}}], "another_path": {"mechanism": "oxidation in several steps", "points": ["the reactants' complex", {"point": "saddle 4", "what": "Between the two ends of its descents, In2–O7 forms, H13 moves from O9 to O3 and H22 moves from O7 to O9.", "unstable_mode_per_cm": "1046i", "that_mode_mostly_changes": ["O9–H13", "O3–H13", "O9–H22", "O7–H22"], "free_energy_at_25_C_kJ_per_mol": {"ωB97M-V": 23.4, "PBE0-D3(BJ)": 18.5, "r²SCAN-D4": -3.9, "LC-ωPBE-D3(BJ)": 20.7, "ωB97M-V in C-PCM": 9.7}, "energy_without_thermal_terms_by_ωB97M-V_kJ_per_mol": -29.3, "centre": "In2", "centre's_charge": 1.28, "centre's_neighbours": [{"atoms": "In2–As5", "group": "AsH₂, which leaves", "length_ang": 2.616, "bond_order": 0.9, "charge": -0.21}, {"atoms": "In2–O1", "group": "OH", "length_ang": 2.147, "bond_order": 0.45, "charge": -0.95, "hydrogen_bonds_accepted": 1, "angle_from_the_leaving_atom": 113}, {"atoms": "In2–O3", "group": "OH₂", "length_ang": 2.283, "bond_order": 0.3, "charge": -0.8, "hydrogen_bonds_accepted": 1, "angle_from_the_leaving_atom": 103}, {"atoms": "In2–O7", "group": "OH(O)", "length_ang": 2.42, "bond_order": 0.23, "charge": -0.44, "hydrogen_bonds_accepted": 1, "angle_from_the_leaving_atom": 167}, {"atoms": "In2–O10", "group": "OH₂", "length_ang": 2.375, "bond_order": 0.24, "charge": -0.74, "hydrogen_bonds_accepted": 0, "angle_from_the_leaving_atom": 94}, {"atoms": "In2–O11", "group": "OH₂", "length_ang": 2.366, "bond_order": 0.24, "charge": -0.74, "hydrogen_bonds_accepted": 0, "angle_from_the_leaving_atom": 96}], "other_changing_bonds": [{"atoms": "O3–H13", "length_ang": 1.176, "bond_order": 0.46}, {"atoms": "O7–H22", "length_ang": 1.151, "bond_order": 0.48}, {"atoms": "O9–H13", "length_ang": 1.249, "bond_order": 0.39}, {"atoms": "O9–H22", "length_ang": 1.278, "bond_order": 0.37}]}, {"point": "intermediate 3", "what": "an intermediate with the bond whole, and a new group other than water on the metal", "molecules": "AsInH₈O₅ + 4 H₂O", "free_energy_at_25_C_kJ_per_mol": {"ωB97M-V": -13.0, "PBE0-D3(BJ)": -16.2, "r²SCAN-D4": -26.9, "LC-ωPBE-D3(BJ)": -11.8, "ωB97M-V in C-PCM": -21.7}, "energy_without_thermal_terms_by_ωB97M-V_kJ_per_mol": -81.6, "centre": "In2", "centre's_charge": 1.26, "centre's_neighbours": [{"atoms": "In2–As5", "group": "AsH₂, which leaves", "length_ang": 2.591, "bond_order": 0.95, "charge": -0.15}, {"atoms": "In2–O1", "group": "OH₂", "length_ang": 2.398, "bond_order": 0.23, "charge": -0.77, "hydrogen_bonds_accepted": 0, "angle_from_the_leaving_atom": 99}, {"atoms": "In2–O3", "group": "OH₂", "length_ang": 2.392, "bond_order": 0.23, "charge": -0.75, "hydrogen_bonds_accepted": 0, "angle_from_the_leaving_atom": 100}, {"atoms": "In2–O4", "group": "OH", "length_ang": 2.093, "bond_order": 0.52, "charge": -0.94, "hydrogen_bonds_accepted": 1, "angle_from_the_leaving_atom": 136}, {"atoms": "In2–O7", "group": "O(O)", "length_ang": 2.198, "bond_order": 0.38, "charge": -0.54, "hydrogen_bonds_accepted": 2, "angle_from_the_leaving_atom": 121}]}, {"point": "saddle 5", "what": "Between the two ends of its descents, As5–O7 forms, In2–As5 breaks, O6–O7 breaks and H27 moves from O8 to O6.", "unstable_mode_per_cm": "514i", "that_mode_mostly_changes": ["O6–O7", "As5–O7"], "free_energy_at_25_C_kJ_per_mol": {"ωB97M-V": 108.4, "PBE0-D3(BJ)": 90.2, "r²SCAN-D4": 35.1, "LC-ωPBE-D3(BJ)": 133.6, "ωB97M-V in C-PCM": 93.7}, "energy_without_thermal_terms_by_ωB97M-V_kJ_per_mol": 44.4, "centre": "In2", "centre's_charge": 1.39, "centre's_neighbours": [{"atoms": "In2–As5", "group": "AsH₂, which leaves", "length_ang": 2.733, "bond_order": 0.61, "charge": -0.11}, {"atoms": "In2–O1", "group": "OH₂", "length_ang": 2.297, "bond_order": 0.28, "charge": -0.76, "hydrogen_bonds_accepted": 0, "angle_from_the_leaving_atom": 100}, {"atoms": "In2–O4", "group": "OH", "length_ang": 2.084, "bond_order": 0.53, "charge": -0.94, "hydrogen_bonds_accepted": 1, "angle_from_the_leaving_atom": 117}, {"atoms": "In2–O7", "group": "O(O)", "length_ang": 2.114, "bond_order": 0.42, "charge": -0.6, "hydrogen_bonds_accepted": 1, "angle_from_the_leaving_atom": 67}, {"atoms": "In2–O8", "group": "OH₂", "length_ang": 2.317, "bond_order": 0.25, "charge": -0.75, "hydrogen_bonds_accepted": 0, "angle_from_the_leaving_atom": 147}, {"atoms": "In2–O11", "group": "OH₂", "length_ang": 2.356, "bond_order": 0.24, "charge": -0.74, "hydrogen_bonds_accepted": 0, "angle_from_the_leaving_atom": 92}], "other_changing_bonds": [{"atoms": "As5–O7", "length_ang": 2.713, "bond_order": 0.34}, {"atoms": "O6–O7", "length_ang": 1.85, "bond_order": 0.61}]}, "the products' complex"], "barrier_at_25_C_kJ_per_mol": {"ωB97M-V": 129.2, "PBE0-D3(BJ)": 115.0, "r²SCAN-D4": 68.6, "LC-ωPBE-D3(BJ)": 155.2, "ωB97M-V in C-PCM": 131.9}}, "net_reaction": {"about": "That bond's reaction with the neutral reagent, between separate molecules in the continuum with no explicit water, each at 1 mol/L but for water, which is pure. The form of [OH][In]([OH])(<-[OH2])[O][AsH2] that is used has OH(As)(In) and OH(In) in place of the named form's O(As)(In) and OH₂(In), since none was found that is clearly lower by ωB97M-V. The path's own products may differ from these, as by taking up water. Against eight measured equilibria, ωB97M-V's net reactions are 28 kJ/mol (109%) too favourable for the four in which HF replaces a borate's OH, and 6 (47%) off on average for the rest.", "smiles": "OO + [OH][In]([OH])(<-[OH2])[AsH2] >> O + [OH][In]([OH])(<-[OH2])[O][AsH2]", "free_energy_at_25_C_kJ_per_mol": {"ωB97M-V": -264.9, "PBE0-D3(BJ)": -246.2, "r²SCAN-D4": -252.5, "LC-ωPBE-D3(BJ)": -268.7, "CCSD(T)": -273.3, "ωB97M-V in C-PCM": -247.3}, "energy_without_thermal_terms_by_ωB97M-V_kJ_per_mol": -275.0}, "other_saddles_or_held_points": {"about": "These are the structures' own B3LYP-D4 energies, with no thermal terms, above the reactants' complex. None is on the paths above.", "list": [{"between": ["the reactants' complex", "intermediate 2"], "is_a_saddle": true, "energy_kJ_per_mol": 107.0, "changing_bonds_ang": ["As–O 2.33", "O–O 1.76"]}, {"between": ["the reactants' complex", "the products' complex"], "is_a_saddle": true, "energy_kJ_per_mol": 122.7, "changing_bonds_ang": ["In–As 2.73", "In–O 2.30", "As–O 2.79", "O–O 1.80"]}]}, "starts_in_the_search": 12566, "doubts": ["Some of these results are doubtful; see the notes after them."], "series": ["In(OH)₂(H₂O) bound to an element of group V, in which what changes is the group that leaves", "M(OH)₂(H₂O)–AsH₂, in which what changes is the element M", "In(OH)₂(H₂O)–AsH₂ with each etchant"], "structures_ang": {"the separate cluster": ["O -0.539 2.284 -0.703", "In -0.107 0.570 0.389", "O -0.529 -0.839 -1.438", "O -1.982 0.349 1.265", "As 2.180 -0.184 1.342", "H 0.273 2.638 -1.095", "H -0.407 -1.780 -1.226", "H -1.444 -0.767 -1.762", "H -1.946 -0.334 1.951", "H 2.767 -0.292 -0.064", "H 1.734 -1.646 1.341"], "the reactants' complex": ["O 1.734 -1.631 0.601", "In 0.430 0.301 1.111", "O -2.567 2.188 -1.101", "O -1.265 -0.972 0.904", "As 1.657 0.895 3.313", "O -2.175 -0.480 -1.471", "O -0.961 -0.681 -2.231", "O 2.800 -0.662 -1.746", "O -0.344 -3.404 0.381", "O 0.749 0.809 -0.925", "O -1.039 2.200 1.117", "H -2.445 1.233 -1.340", "H -1.892 -0.716 -0.520", "H 1.115 -2.380 0.419", "H -1.916 -0.823 1.606", "H 1.629 2.390 3.002", "H 3.024 0.714 2.657", "H -1.628 2.219 1.887", "H -2.139 2.687 -1.813", "H 3.649 -0.219 -1.603", "H 2.211 -1.449 -0.245", "H -0.609 -3.624 -0.524", "H -0.819 -2.551 0.594", "H 0.636 1.759 -1.075", "H -0.304 -0.055 -1.781", "H -1.634 2.232 0.316", "H 2.104 0.022 -1.533"], "saddle 1": ["O 0.998 -1.927 0.016", "In -0.644 -0.743 0.590", "O -1.662 -1.636 2.180", "O -2.030 -2.093 -0.798", "As -0.741 1.434 -0.813", "O 1.396 2.182 -1.643", "O 3.016 2.658 -2.150", "O 2.082 -0.436 -1.914", "O -3.826 -2.699 1.124", "O 0.778 0.294 2.170", "O 2.150 2.300 1.031", "H 0.689 -2.765 -0.360", "H -1.676 -1.047 2.949", "H -2.822 -2.347 -0.252", "H -2.375 -1.580 -1.547", "H -1.251 2.464 0.174", "H -2.014 1.300 -1.633", "H 1.610 1.209 -1.765", "H 2.735 3.124 -2.954", "H 3.044 -0.519 -1.838", "H 1.706 -1.025 -1.192", "H -4.583 -2.096 1.178", "H -3.099 -2.266 1.664", "H 1.306 1.038 1.762", "H 1.431 -0.320 2.543", "H 1.905 3.164 1.395", "H 1.878 2.333 0.082"], "intermediate 1": ["O -1.818 0.342 -0.937", "In -0.363 -1.138 -0.552", "O -0.250 -2.791 -1.776", "O 1.175 0.016 -1.808", "As 0.759 -0.693 1.783", "O 1.129 2.850 1.017", "O 2.032 0.470 1.781", "O -2.007 -2.395 0.636", "O 3.451 0.171 -0.406", "O -0.074 2.392 -1.429", "O -3.468 -0.173 1.102", "H -2.273 0.151 -1.771", "H 0.422 -2.632 -2.456", "H 2.064 0.029 -1.349", "H 0.855 0.958 -1.787", "H 1.297 -1.945 2.434", "H -0.257 -0.235 2.803", "H 1.905 3.424 0.942", "H 1.487 1.959 1.315", "H -2.688 -1.720 0.900", "H -2.469 -3.024 0.059", "H 3.954 -0.655 -0.340", "H 2.965 0.261 0.475", "H -0.821 1.775 -1.219", "H 0.333 2.606 -0.554", "H -4.397 -0.146 0.828", "H -2.945 0.141 0.310"], "saddle 2": ["O -1.773 0.381 -0.988", "In -0.328 -1.119 -0.675", "O -0.245 -2.874 -1.751", "O 1.239 -0.061 -1.815", "As 0.799 -0.694 1.703", "O 1.265 2.892 0.976", "O 2.201 0.384 1.599", "O -1.941 -2.306 0.628", "O 3.326 0.011 -0.556", "O -0.031 2.453 -1.461", "O -3.340 -0.053 1.127", "H -2.262 0.204 -1.807", "H 0.414 -2.776 -2.455", "H 2.231 -0.055 -1.259", "H 0.951 0.879 -1.844", "H 1.300 -1.889 2.473", "H -0.049 0.007 2.728", "H 0.685 3.178 1.698", "H 1.601 2.003 1.254", "H -2.598 -1.615 0.909", "H -2.439 -2.942 0.089", "H 3.754 -0.858 -0.575", "H 2.740 0.188 0.660", "H -0.756 1.807 -1.269", "H 0.380 2.640 -0.586", "H -4.279 -0.016 0.892", "H -2.845 0.231 0.305"], "intermediate 2": ["O -0.497 -1.978 -1.192", "In 0.639 -0.141 -0.388", "O 1.616 -0.049 -2.228", "O -1.219 0.781 -0.043", "As 2.019 2.106 0.625", "O 0.710 0.080 3.320", "O 1.850 2.339 2.405", "O 1.424 -1.315 1.140", "O -3.016 -1.003 -0.844", "O 0.439 -1.843 -3.755", "O -1.908 0.572 2.542", "H -0.283 -2.063 -2.157", "H 1.884 0.859 -2.432", "H -1.185 1.720 -0.281", "H -1.683 0.648 1.571", "H 3.520 2.238 0.476", "H 1.627 3.491 0.166", "H 0.989 -0.514 2.568", "H -2.475 -0.205 -0.588", "H 1.058 -2.211 1.082", "H -0.249 0.232 3.148", "H -0.192 -1.446 -4.373", "H -3.459 -0.762 -1.671", "H -1.467 -1.777 -1.145", "H 0.921 -1.073 -3.334", "H 1.426 1.516 2.784", "H -2.489 -0.201 2.605"], "saddle 3": ["O -0.509 2.507 2.735", "In 0.124 0.402 -0.156", "O 0.776 2.316 0.413", "O -1.086 1.683 -3.412", "As -1.029 -2.589 -0.881", "O 0.585 -3.339 -0.440", "O 1.189 -1.580 2.873", "O -1.725 0.950 -0.948", "O -0.833 -0.053 1.881", "O 1.008 0.440 -2.303", "O 1.640 -0.971 0.328", "H -1.273 3.094 2.629", "H 0.994 -2.528 2.926", "H -1.454 1.477 -2.500", "H -1.040 2.650 -3.461", "H -1.213 -3.299 -2.217", "H -1.915 -3.566 -0.116", "H 1.124 -2.555 -0.152", "H 1.517 -1.430 1.943", "H 0.000 2.570 1.872", "H -2.285 0.160 -0.983", "H -0.205 -0.630 2.389", "H -0.841 0.823 2.350", "H 0.376 0.967 -2.867", "H 1.865 0.895 -2.350", "H 2.474 -0.719 -0.097", "H 1.736 2.326 0.546"], "the products' complex": ["O 0.133 1.557 -1.221", "In -0.552 0.254 0.511", "O 0.991 -2.472 2.482", "O -1.288 2.012 1.334", "As 2.799 0.539 1.037", "O -0.051 -2.300 -2.190", "O 1.348 -0.529 0.766", "O -1.768 -0.988 -0.632", "O 0.503 0.070 -3.420", "O -1.899 3.373 -0.879", "O -1.200 -0.927 2.410", "H -0.545 2.260 -1.365", "H 0.687 -2.556 -1.616", "H 1.558 -2.336 3.255", "H -1.915 1.813 2.046", "H 3.841 -0.534 0.693", "H 2.961 0.269 2.543", "H -2.024 -1.421 2.271", "H 1.264 -1.765 1.818", "H -2.280 -0.448 -1.254", "H 0.255 1.055 -2.075", "H 0.382 -0.839 -3.038", "H 1.423 0.101 -3.723", "H -1.633 4.301 -0.793", "H -1.781 2.977 0.030", "H -0.494 -1.608 2.587", "H -0.713 -1.860 -1.576"], "saddle 4": ["O -1.008 2.140 -1.326", "In 0.136 0.356 -0.982", "O -1.629 -1.030 -0.558", "O 2.113 1.552 2.197", "As 1.181 -0.641 -3.163", "O -0.973 2.402 1.213", "O -0.369 1.086 1.269", "O -0.229 -3.300 -0.094", "O -2.219 -0.410 1.698", "O 1.313 -1.131 0.448", "O 1.949 1.796 -0.497", "H -1.113 2.478 0.207", "H -2.012 -0.799 0.530", "H -1.878 1.895 -1.676", "H 2.148 2.371 2.714", "H 0.836 -2.071 -2.755", "H -0.122 -0.477 -3.944", "H 2.171 1.778 0.471", "H -2.353 -0.904 -1.190", "H 0.092 -3.700 -0.917", "H 2.747 1.492 -0.959", "H -1.233 0.395 1.588", "H -1.972 -1.125 2.303", "H 1.269 -0.912 1.393", "H 0.867 -2.013 0.350", "H 1.150 1.365 2.061", "H -0.861 -2.593 -0.382"], "intermediate 3": ["O -1.357 1.977 0.216", "In -0.624 -0.185 0.951", "O -0.002 -2.494 0.876", "O -2.521 -0.914 0.450", "As 0.589 0.526 3.126", "O -0.398 0.656 -1.982", "O 0.390 -0.066 -0.995", "O -2.385 -1.137 -2.187", "O 0.808 3.443 0.990", "O 2.341 1.711 -0.469", "O 0.803 -2.581 -1.702", "H -1.128 0.003 -2.183", "H 0.351 -2.697 -0.032", "H -1.181 1.828 -0.740", "H -3.194 -0.243 0.642", "H 1.949 0.247 2.488", "H 0.503 -0.877 3.722", "H -2.029 -2.016 -2.385", "H 0.736 -2.655 1.485", "H -2.493 -1.115 -1.188", "H -0.636 2.594 0.511", "H 0.918 3.216 1.927", "H 1.438 2.844 0.511", "H 1.655 1.017 -0.678", "H 3.002 1.253 0.072", "H 0.718 -1.593 -1.571", "H 1.746 -2.742 -1.857"], "saddle 5": ["O 0.266 1.784 -1.252", "In -0.027 0.599 0.695", "O 0.637 -2.810 1.825", "O -1.279 2.164 1.268", "As 2.524 0.651 1.672", "O 0.342 -1.983 -1.342", "O 1.185 -0.965 -0.048", "O -1.667 -0.614 -0.403", "O 0.826 -0.069 -3.139", "O -2.238 2.903 -1.102", "O -0.795 -0.650 2.539", "H -0.590 2.235 -1.451", "H 0.674 -2.859 -1.089", "H 1.407 -2.961 2.392", "H -1.850 1.880 1.998", "H 3.424 0.555 0.452", "H 2.809 -0.756 2.166", "H -1.750 -0.819 2.501", "H 0.954 -2.183 1.111", "H -2.094 -0.119 -1.121", "H 0.459 1.155 -2.001", "H 0.757 -0.869 -2.551", "H 1.757 -0.023 -3.402", "H -2.304 3.867 -1.161", "H -2.017 2.706 -0.147", "H -0.356 -1.538 2.433", "H -1.055 -1.280 -0.843"]}, "notes_on_the_results": {"doubts": ["For saddle 3: the surface is so flat that the vibrations don't confirm it as a saddle.", "The structures' own method gives a barrier 31 kJ/mol lower, so ωB97M-V's own saddle may lie elsewhere."]}, "run_times": ["search by a learned potential (OrbMol-v2) plus a model of solvation, 3 runs (27 atoms): 369 to 684 s each on 32 vCPUs (AMD EPYC).", "convergence of saddles, with the descents to their ends, by B3LYP-D4 in C-PCM water, in PySCF, 13 runs (27 atoms): 685 to 2,055 s each on 8 vCPUs (AMD EPYC, Intel Xeon).", "relaxation of the lowest candidates by B3LYP-D4 in C-PCM water, in PySCF, 9 runs (27 atoms): 263 to 694 s each on 8 vCPUs (AMD EPYC, Intel Xeon).", "vibrations by B3LYP-D4 in C-PCM water, in PySCF, 15 runs (27 atoms): 482 to 1,024 s each on 32 vCPUs (AMD EPYC, Intel Xeon).", "def2-TZVPD single points in PySCF, in four functionals in SMD water, and in ωB97M-V also in C-PCM and a vacuum, 19 runs (27 atoms): 533 to 913 s each on 8 vCPUs (AMD EPYC, Intel Xeon).", "search by a learned potential (OrbMol-v2) plus a model of solvation, 8 runs (11 to 27 atoms): 40 to 1,759 s each on 16 vCPUs (AMD EPYC, Intel Xeon).", "relaxation of the lowest candidates by B3LYP-D4 in C-PCM water, in PySCF, 6 runs (3 to 16 atoms): 17 to 313 s each on 4 vCPUs (AMD EPYC, Intel Xeon).", "vibrations by B3LYP-D4 in C-PCM water, in PySCF, 4 runs (3 to 16 atoms): 7 to 370 s each on 4 vCPUs (AMD EPYC).", "search by a learned potential (OrbMol-v2) plus a model of solvation, 2 runs (3 to 4 atoms): 10 to 60 s each on 4 vCPUs (AMD EPYC).", "vibrations by B3LYP-D4 in C-PCM water, in PySCF, 2 runs (12 atoms): 110 to 115 s each on 16 vCPUs (AMD EPYC, Intel Xeon).", "def2-TZVPD single points in PySCF, in four functionals in SMD water, and in ωB97M-V also in C-PCM and a vacuum, 6 runs (3 to 16 atoms): 18 to 212 s each on 4 vCPUs (AMD EPYC)."]}